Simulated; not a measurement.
{"formula": "ZnSiP2", "space_group": "I-42d", "property": "pair of antisites", "of": {"defect": "Si and Zn on each other's sites", "charge": 0}, "method": {"name": "r²SCAN supercell, relaxed in a fixed cell", "program": "dft", "known_error": "It wasn't checked against measurement; in seven tests a larger cell changed it by up to 0.34 eV, and may change it by more where the two atoms aren't neighbours or leave their sites."}, "notes": ["Two nearby atoms of unlike elements, from among Si and Zn, were exchanged in a supercell of 64 atoms that repeats every 10.8 Å, and all atoms were relaxed in the fixed cell.", "Only the neutral defect was calculated, though in a crystal with a gap a charged one may cost less.", "The remaining notes are on the crystal's structure and ground state.", "The gap in r²SCAN is typically 20 to 30% too narrow, by our tests."], "values": {"energy_to_exchange_two_nearby_atoms_eV": 1.35}, "structure": {"cell": {"a": 5.378, "c": 10.466}, "sites": [["Zn", "4a", 0, 0, 0], ["Si", "4b", 0, 0, 0.5], ["P", "8d", 0.2668, 0.25, 0.125]], "relaxed_in": "r²SCAN", "starting_structure": "a calculated one from the Open Quantum Materials Database"}, "ground_state": {"method": "r²SCAN", "program": "dft", "energy_above_hull_meV_per_atom": 0, "magnetic_order": "none"}, "notes_on_the_results": {"notes": ["The cheapest pair is Si–Zn (3.80 Å), whose exchange takes 1.35 eV.", "The mean distance to the atoms that were nearest to each site goes from 2.26 to 2.32 Å with Zn on Si's site (4 P) and from 2.36 to 2.30 Å with Si on Zn's site (4 P).", "The crystal's gap in r²SCAN is 1.55 eV, and the swap leaves no level deep in it, and no free electrons or holes.", "A learned potential (PET-OMat) gave DFT its first guesses, and found no other low minimum by pushing the atoms around this pair, leaving aside any in which it goes back. Also relaxed: Si–Zn (3.75 Å), 0.04 eV higher."]}, "run_times": {"this_property": ["The learned potential PET-OMat, relaxations of a supercell with an antisite pair (64 atoms, 2 defect positions): 24 s on 16 vCPUs (Intel Xeon).", "r²SCAN relaxation in a fixed cell, 3 runs (64 atoms, 9 k-points, 4 steps): 25 to 27 s each on 16 vCPUs (AMD EPYC), summing to 78 s.", "r²SCAN single point, 6 runs (64 atoms): from 26 s (9 k-points, spin-polarised) to 44 s (16 k-points) on 16 vCPUs, summing to 3.5 min.", "r²SCAN single point, 2 runs (8 atoms): 5 s (72 k-points) and 6 s (128 k-points) on 4 vCPUs (AMD EPYC).", "Together these used 83 vCPU-minutes.", "Its runs, timed or not, include those on the perfect crystal."]}}